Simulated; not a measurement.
{"formula": "RbCr3O8", "space_group": "C2/m", "property": "effective masses", "method": {"name": "r²SCAN+U without spin–orbit coupling or phonons, as the bare bands' conductivity masses, averaged over each edge's carriers at 300 K", "program": "The DFT code and BoltzTraP2 26.3.1"}, "notes": ["A carrier's mass is the harmonic mean over directions.", "The distance to the next band is the least at one k-point, among the states within 0.1 eV of the edge.", "The masses are averaged over magnetic domains.", "The moments are held in their order, which a real crystal may have lost at 300 K. Another order, even of nearly the same energy, can halve or double a heavy mass.", "Values are capped at 50 mₑ. A heavier mass is only rough, and the interpolation's noise can make it far too light.", "These masses can depend strongly on the U, and with the same U two codes differed by a quarter in one of our tests. Real carriers in such a crystal may hop as small polarons, which are left out.", "The remaining notes are on the crystal's structure and ground state.", "In our tests on oxides, the gap in r²SCAN with a U missed measured ones by 0.5 eV on average, and was about as often too wide as too narrow.", "r²SCAN+U can choose the wrong magnetic order, or give one to a crystal that really has none."], "caution": "Some of these results are doubtful; see the notes after them.", "structure": {"cell": {"a": 8.615, "b": 5.45, "c": 8.016, "beta": 95.84}, "sites": [["Rb", "2a", 0, 0, 0], ["Cr", "2c", 0, 0, 0.5], ["Cr", "4i", 0.3755, 0, 0.6953], ["O", "4i", 0.2248, 0, 0.5534], ["O", "4i", 0.3232, 0, 0.881], ["O", "8j", 0.0175, 0.2495, 0.3273]], "relaxed_in": "r²SCAN+U (U = 1 eV on Cr)", "starting_structure": "a calculated one from the Materials Project"}, "values": {"electron_mass_mₑ": 5.2, "electron_masses_by_direction_mₑ": {"along b": 2.4, "at 7° from a": 7.9, "at 7° from the normal to the ab plane": 28}, "electron_density_of_states_mass_mₑ": 5.5, "effective_density_of_conduction_states_at_300_K_per_cm3": 3.2e+20, "distance_to_the_next_conduction_band_of_its_spin_eV": 0.05, "hole_mass_mₑ": 13, "hole_masses_by_direction_mₑ": {"along b": 7.7, "along a": 11, "normal to the ab plane": "over 50"}, "hole_density_of_states_mass_mₑ": 11, "effective_density_of_valence_states_at_300_K_per_cm3": 9.3e+20, "distance_to_the_next_valence_band_of_its_spin_eV": 0.06}, "ground_state": {"method": "r²SCAN+U", "program": "dft", "energy_above_hull_meV_per_atom": 0, "magnetic_order": "antiferromagnetic"}, "notes_on_the_results": {"notes": ["Holes: 7.73 mₑ along b, 10.7 along a and 460 normal to the ab plane, with a harmonic mean of 13.3. Their density-of-states mass, with all bands and valleys, is 11.1 mₑ. At the edge's own wavevector, the next band of its spin lies 0.11 eV lower. Among the states within 0.1 eV of the edge, that vertical distance falls to about 0.06 eV.", "The magnetic cell is twice as large as the crystal's primitive cell. That folds the bands, so the next band can be the same one, brought from another wavevector."], "on_the_method": {"known_error": "We have no test on magnets or on bands as narrow as its electrons' and holes', whose masses depend strongly on the functional and the U, and whose real carriers often hop as small polarons."}}, "run_times": {"this_property": ["r²SCAN+U single point with band energies, 4 runs (24 atoms, 120 k-points, spin-polarised): from 93 s (bands at 82 k-points) to 4.7 min (bands at 320 k-points) on 16 vCPUs (AMD EPYC), summing to 11 min.", "BoltzTraP2, band interpolation and Boltzmann transport (24 atoms, 16 bands, 354 irreducible k-points): 5 s on 4 vCPUs (AMD EPYC).", "Together these used 3.0 vCPU-hours."]}}